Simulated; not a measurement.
{"formula": "Mn3Cr2Sb(PO4)6", "space_group": "P1", "property": "orbital make-up of the electronic states", "method": {"name": "r²SCAN+U (U = 1.7 eV on Mn and 1 eV on Cr), with Löwdin's projections of the states", "program": "our DFT code", "known_error": "In our tests on eleven compounds of Cr to Ni, VASP's U, which acts on other orbitals than our DFT code's, gave the d states 1 to 9 points more of the valence edge, in one made the lowest empty state another band's, and moved the d states' centre up by up to 0.4 eV and the anion's p down by up to 0.6 in the five where those were compared, while another choice of orbitals often changes a share by 10 to 60% of itself."}, "notes": ["Our DFT code projects the states on free atoms' orbitals, made orthogonal by Löwdin's method, and our own script averages over energy, so counts and shares are approximate.", "A shell's centre is the mean energy of the middle 80% of its filled states, over all its element's atoms, and its marks are the means around their 10% and 90% points. Its count includes its share of the bonds, so a formally empty shell has one too.", "Energies are from the valence-band top, and states are counted down to −12 eV, or −17 for Sb 5s. A shell may have gaps between its marks, so its centre is a mean and needn't be a level. Weight in a distant band can pull a mark far out, and the centre too.", "The U lowers the filled states of the shell that it acts on and raises the empty ones, so these figures depend on its size.", "The shares of the highest filled and the lowest empty state are means over any states that are degenerate with them. Those within 0.3 eV can differ, since a flatter band nearby can outweigh that state.", "The rest of the states lies in shells that aren't named, such as most elements' outer s, or in no orbital, as between the atoms. Most metals' empty p shells aren't projected on, so their neighbours' counts and shares take in part of that weight.", "These states are calculated without spin–orbit coupling, which would split Sb 5p.", "The remaining notes are on the crystal's structure and ground state.", "In our tests on oxides, the gap in r²SCAN with a U missed measured ones by 0.5 eV on average, and was about as often too wide as too narrow.", "r²SCAN+U can choose the wrong magnetic order, or give one to a crystal that really has none.", "With a U, an order of the d orbitals can distort a crystal far more than it really does."], "caution": "Some of these results are doubtful; see the notes after them.", "values": {"filled_shells": {"Mn 3d": {"electrons_per_atom": 5.1, "centre_eV": -2.72, "lower_mark_eV": -6.2, "upper_mark_eV": -0.3}, "Cr 3d": {"electrons_per_atom": 4.0, "centre_eV": -4.05, "lower_mark_eV": -7.3, "upper_mark_eV": -2.0}, "Sb 5s": {"electrons_per_atom": 0.7, "centre_eV": -11.87, "lower_mark_eV": -12.9, "upper_mark_eV": -5.6}, "Sb 5p": {"electrons_per_atom": 1.1, "centre_eV": -8.67, "lower_mark_eV": -10.9, "upper_mark_eV": -4.8}, "P 3p": {"electrons_per_atom": 1.0, "centre_eV": -6.71, "lower_mark_eV": -8.9, "upper_mark_eV": -3.5}, "O 2p": {"electrons_per_atom": 5.0, "centre_eV": -4.62, "lower_mark_eV": -8.3, "upper_mark_eV": -2.0}}, "shares_within_0.3_eV_of_the_valence_band_top_percent": {"Mn 3d": 59, "O 2p": 32, "Cr 3d": 2, "P 3p": 1, "the rest": 6}, "shares_within_0.3_eV_of_the_conduction_band_bottom_percent": {"Cr 3d": 39, "O 2p": 27, "Mn 3d": 25, "P 3p": 1, "the rest": 8}, "shares_of_the_highest_filled_state_percent": {"Mn 3d": 59, "O 2p": 33, "P 3p": 1, "Cr 3d": 1, "the rest": 6}, "shares_of_the_lowest_empty_state_percent": {"Mn 3d": 36, "Cr 3d": 28, "O 2p": 26, "P 3p": 2, "the rest": 9}}, "structure": {"cell": {"a": 8.329, "b": 8.379, "c": 8.421, "alpha": 62.27, "beta": 62.38, "gamma": 62.12}, "sites": [["Mn", "1a", 0, 0, 0], ["Mn", "1a", 0.1939, 0.2046, 0.2077], ["Mn", "1a", 0.685, 0.7129, 0.7108], ["Cr", "1a", 0.335, 0.3492, 0.3511], ["Cr", "1a", 0.8418, 0.8535, 0.8534], ["Sb", "1a", 0.4919, 0.4971, 0.4978], ["P", "1a", 0.086, 0.806, 0.4099], ["P", "1a", 0.2884, 0.6006, 0.9142], ["P", "1a", 0.3953, 0.1016, 0.7969], ["P", "1a", 0.5945, 0.9095, 0.2972], ["P", "1a", 0.7967, 0.4096, 0.1007], ["P", "1a", 0.8944, 0.2982, 0.6123], ["O", "1a", 0.0232, 0.821, 0.2631], ["O", "1a", 0.088, 0.7416, 0.9144], ["O", "1a", 0.0938, 0.2925, 0.4587], ["O", "1a", 0.1634, 0.9616, 0.3562], ["O", "1a", 0.2537, 0.5983, 0.4272], ["O", "1a", 0.2578, 0.0307, 0.8029], ["O", "1a", 0.2691, 0.437, 0.1108], ["O", "1a", 0.3282, 0.188, 0.9457], ["O", "1a", 0.3614, 0.5253, 0.7458], ["O", "1a", 0.4153, 0.2664, 0.5889], ["O", "1a", 0.4286, 0.1069, 0.2841], ["O", "1a", 0.4326, 0.6686, 0.8986], ["O", "1a", 0.5154, 0.747, 0.3541], ["O", "1a", 0.5867, 0.4269, 0.2627], ["O", "1a", 0.6011, 0.9626, 0.7842], ["O", "1a", 0.6611, 0.8778, 0.4485], ["O", "1a", 0.7357, 0.9156, 0.0984], ["O", "1a", 0.7412, 0.3436, 0.5242], ["O", "1a", 0.7759, 0.6129, 0.9598], ["O", "1a", 0.8215, 0.2578, 0.0386], ["O", "1a", 0.8347, 0.4509, 0.6901], ["O", "1a", 0.9049, 0.0957, 0.7503], ["O", "1a", 0.9469, 0.3622, 0.1828], ["O", "1a", 0.9473, 0.7854, 0.6128]], "relaxed_in": "r²SCAN+U (U = 1.7 eV on Mn and 1 eV on Cr)", "starting_structure": "a calculated one from the Materials Project"}, "ground_state": {"method": "r²SCAN+U", "program": "our DFT code", "energy_above_hull_meV_per_atom": 113, "magnetic_order": "antiferromagnetic", "kind_of_order_is_decided_in_this_method": false}, "notes_on_the_results": {"notes": ["What a shell has below the lowest energy that is counted, as in the 2s bands of N, O and F, is left out, so its count can be short. That limit may run through a band here, so the marks and centres of Sb 5p may depend on it.", "The remaining notes are on the crystal's structure and ground state.", "The crystal's relaxation began in space group R3 with 36 atoms in the primitive cell, and didn't keep that symmetry.", "The magnetic order is undecided, since the lowest states are too close to rank with confidence.", "The gap depends on the order: in r²SCAN+U and on the same k-points, another state, with a net moment of 20.0 μB per formula unit, has no gap.", "The electrons with a U may settle in several states, and this is the lowest that a search found in this cell.", "The ground state's band edges weren't searched for again with spin–orbit coupling, so its gap with that may be too wide."]}, "run_times": {"this_property": ["Our DFT code, r²SCAN+U single point with density of states (72 atoms, 48 k-points, 245-point k-mesh for the density of states, spin-polarised): 46 min on 16 vCPUs (AMD EPYC)."]}}